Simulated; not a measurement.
{"formula": "Nb2V3Mo", "space_group": "R-3m", "property": "plasma frequency and Fermi velocity", "method": {"name": "r²SCAN", "program": "The DFT code and BoltzTraP2 26.3.1", "known_error": "In our tests on 28 metals, its plasma frequencies missed the measured ones by 13% in the median and were mostly too high, most of all in the magnets Fe and FeSn, at 1.7 and 2.6 times the measured."}, "notes": ["BoltzTraP2 interpolated the bands from 580 irreducible k-points. The sums over the Fermi surface are at 300 K, without spin–orbit coupling. The plasma frequency is Drude's, unscreened. All electrons are taken to have one mean free path λ, which isn't calculated. Correlations that make electrons heavier are left out."], "structure": {"cell": {"a": 5.123, "c": 12.352}, "sites": [["Nb", "6c", 0, 0, 0.3756], ["V", "9d", 0.5, 0, 0.5], ["Mo", "3a", 0, 0, 0]], "relaxed_in": "r²SCAN", "starting_structure": "a calculated one from the Alexandria database"}, "values": {"plasma_frequency_eV": 3.24, "rms_fermi_velocity_1e5_m_per_s": 3.77, "resistivity_times_mean_free_path_1e-16_ohm_m2": 20.3, "lowest_plasma_frequency_eV": 2.94, "highest_plasma_frequency_eV": 3.78, "resistivity_times_mean_free_path_along_best_axis_1e-16_ohm_m2": 16.8, "resistivity_times_mean_free_path_along_worst_axis_1e-16_ohm_m2": 22.6}, "ground_state": {"method": "r²SCAN", "program": "dft", "energy_above_hull_meV_per_atom": 0, "magnetic_order": "none"}, "notes_on_the_results": {"notes": ["The plasma frequency is 2.94 eV in the ab plane and 3.78 along c, with a root mean square of 3.24. On their own k-mesh, these sums have 0.44 states per eV and atom at the Fermi level.", "The resistivity times λ is 22.6 × 10⁻¹⁶ Ω m² in the ab plane and 16.8 along c, with a harmonic mean of 20.3."]}, "run_times": {"this_property": ["r²SCAN single point with band energies, 4 runs (6 atoms, 8×8×8 k-mesh): from 11 s (bands at 85 k-points) to 17 s (bands at 320 k-points) on 4 vCPUs (AMD EPYC), summing to 58 s.", "r²SCAN single point with band energies (6 atoms, 8×8×8 k-mesh, bands at 580 k-points): 8 s on 16 vCPUs (AMD EPYC).", "BoltzTraP2, band interpolation and Boltzmann transport, 3 runs (6 atoms, 6 bands): from 6 s (85 irreducible k-points) to 8 s (580 irreducible k-points) on 4 vCPUs (AMD EPYC), summing to 21 s.", "Together these used 7.4 vCPU-minutes."]}}